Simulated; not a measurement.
{"formula": "AuAsO4", "space_group": "Cc", "property": "refractive index and optical absorption", "method": {"name": "r²SCAN+rVV10 by independent particles, moved to HSE06's gap, without excitons, local fields, phonons or spin–orbit coupling", "program": "dft", "known_error": "In our tests on 54 crystals with direct gaps over 1.2 eV, it missed the refractive index measured below the gap by 3% on average, while Abbe numbers were about a quarter too high, and absorption near the edge was often only half the measured."}, "notes": ["Local fields would lower the index and the absorption most for light polarised perpendicular to its layers. In our tests on four layered semiconductors, that index less the one within the layers was 0.2 to 0.6 too high, so a large birefringence may be half the real one, and a small one many times too small or of the wrong sign. If p, d or f levels of Au form a band edge, spin–orbit coupling mixes them, which can brighten a weak or forbidden transition, though not one that parity forbids, and can shrink the spread between polarisations.", "If this gap lies between the filled and the empty d levels of Au, excitations within that shell can absorb light far below it.", "The onsets share the error of HSE06's gap. In our one test on a compound with trivalent Cu, Ag or Au, the mixed-valent AgO, HSE06's gap was a few tenths of an eV narrower than the measured one, though it often overstates other metals' gaps between d levels.", "Coordinates of k are in the reciprocal axes of the conventional cell.", "The remaining notes are on the crystal's structure and ground state.", "In our tests on compounds of Rh, Ir, Pd, Pt or Au with oxygen or a halogen, the gap in r²SCAN+rVV10 was typically 30 to 50% narrower than HSE06's, which may itself be too wide."], "structure": {"cell": {"a": 5.704, "b": 10.562, "c": 6.196, "beta": 108.62}, "sites": [["Au", "4a", 0, 0.1359, 0], ["As", "4a", 0.0888, 0.3356, 0.6276], ["O", "4a", 0.1032, 0.186, 0.7331], ["O", "4a", 0.1431, 0.3192, 0.3693], ["O", "4a", 0.3508, 0.0771, 0.1499], ["O", "4a", 0.3635, 0.416, 0.7504]], "relaxed_in": "r²SCAN+rVV10", "starting_structure": "a calculated one from the Alexandria database"}, "values": {"refractive_index_at_long_wavelengths": 2.02, "electronic_permittivity": 4.08, "refractive_index_at_589_nm": 2.09, "refractive_index_at_589_nm_by_polarisation": {"along b": 1.86, "at 33° from c": 2.01, "at 15° from a": 2.36}, "birefringence_at_long_wavelengths": 0.437, "birefringence_at_589_nm": 0.502, "abbe_number": 19, "onset_of_direct_absorption_at_1_per_μm_eV": 3.79, "onset_above_band_gap_eV": 0.25, "onset_of_direct_absorption_at_10_per_μm_eV": 4.03, "direct_absorption_at_589_nm_per_μm": 0, "efficiency_of_an_ideal_solar_cell_0.5_μm_thick_by_direct_absorption_percent": 0.5}, "ground_state": {"method": "r²SCAN+rVV10", "program": "dft", "energy_above_hull_meV_per_atom": 102, "magnetic_order": "none"}, "notes_on_the_results": {"notes": ["Every transition is moved up by 1.33 eV, which makes the least direct gap 3.56 eV, as in HSE06. That is also its band gap, to within 0.02 eV.", "The transition across r²SCAN+rVV10's least direct gap, at the zone-boundary point k = (0.5, 0.5, −0.5), is forbidden or nearly so: its Kane energy 2|p|²/m is under 0.01 eV. The first transition at that point whose mean Kane energy is 1 eV or more lies 2.54 eV higher.", "Some polarisation reaches 1 per μm at 3.68 eV, and at 3.83 eV all of them do, a spread of 0.15 eV. The first polarisation lies along b and the last at 49° from c, 90° apart.", "Up to 11 eV, the mean ε₂, smoothed by 0.1 eV, has peaks of 3.4 at 4.4 eV, 3.4 at 5.0 eV, 5.0 at 6.9 eV and 3.2 at 9.5 eV.", "Spin–orbit coupling, which is left out, narrows the band gap by 0.07 eV, but hardly changes the least direct one.", "In hindsight, the test on AgO probably shows no error of HSE06's.", "The remaining notes are on the crystal's structure and ground state.", "The crystal lies 102 meV per atom above another structure of this formula, one from the Materials Project in space group C2/c."]}, "run_times": {"this_property": ["HSE06 single point with band energies (12 atoms, 4×4×4 k-mesh, bands at 1 k-point): 44 s on 16 vCPUs (Intel Xeon).", "r²SCAN+rVV10 single point with independent-particle optics (12 atoms, 100 k-points, 96 bands, k·p interpolation between the k-points): 93 s on 4 vCPUs (Intel Xeon).", "r²SCAN+rVV10 single point with independent-particle optics (12 atoms, 100 k-points, 1 k-point for the optics, 18 empty bands): 87 s on 4 vCPUs (Intel Xeon).", "Together these used 24 vCPU-minutes."]}}